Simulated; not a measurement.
{"formula": "Ni8PtSi4B2", "space_group": "I-42m", "property": "relaxed structure and formation energy", "method": {"name": "r²SCAN", "program": "dft", "known_error": "On alloys and other crystals with few anions or none in our tests, it missed measured formation enthalpies by 0.05 eV per atom and volumes by 1.5% on average. Its competing phases and elements may have used any of our builds. Put on one zero, their energies agreed within 0.13 meV per atom in nine of ten, but about one magnetic run in fifty ended in another state."}, "notes": ["A learned potential took the relaxation's first steps, and DFT finished it. No distortion of lower symmetry was looked for, except any that an order of spins or orbitals brings, so the crystal may be unstable against one.", "The values with spin–orbit coupling rest on a further run, with no atom moved. All the others leave it out.", "The hull is built from a list of measured and predicted phases of these elements, in the same method. Most of those were relaxed by a learned potential and then loosely by DFT, which in a few left the potential's cell as it was.", "In our tests the cohesive energies of 22 transition metals missed by 0.4 eV per atom on average, and a compound carries its elements' errors in proportion.", "The states at the Fermi level are averaged over about 0.1 eV.", "Our list of phases has no other structure of this formula, so none was compared."], "structure": {"cell": {"a": 8.67, "c": 4.189}, "sites": [["Ni", "16j", 0.0775, 0.2988, 0.251], ["Pt", "2a", 0, 0, 0], ["Si", "8i", 0.1629, 0.1629, 0.7039], ["B", "4c", 0, 0.5, 0]], "relaxed_in": "r²SCAN", "before_relaxation": {"source": "a calculated one, made by putting other elements into a structure from the Materials Project or the Crystallography Open Database and relaxing it with the learned potential PET-OMat", "space_group": "I-42m", "cell": {"a": 8.752, "c": 4.213}, "sites": [["Ni", "16j", 0.0778, 0.2987, 0.25], ["Pt", "2a", 0, 0, 0], ["Si", "8i", 0.1624, 0.1624, 0.7034], ["B", "4c", 0, 0.5, 0]]}}, "values": {"formation_energy_eV_per_atom": -0.496, "energy_above_hull_meV_per_atom": 0, "cohesive_energy_eV_per_atom": 5.43, "band_gap_eV": 0.0, "states_at_fermi_level_per_eV_per_atom": 0.34, "unenhanced_sommerfeld_coefficient_mJ_per_K2_per_mol_of_atoms": 0.79, "density_g_per_cm3": 8.42, "volume_Å3_per_atom": 10.5, "magnetic_order": "none", "formation_energy_with_spin_orbit_eV_per_atom": -0.493, "band_gap_with_spin_orbit_eV": 0.0, "states_at_fermi_level_with_spin_orbit_per_eV_per_atom": 0.33, "dimensions_of_bonding": 3, "is_polar": false, "nearest_neighbours_Å": {"B–B": 2.09, "Ni–B": 2.14, "Ni–Si": 2.28, "Pt–Si": 2.35}, "neighbours": {"Ni": "2 B at 2.14 Å, 4 Si at 2.28 to 2.68 Å, 7 Ni at 2.48 to 2.71 Å and 1 Pt at 2.88 Å", "Pt": "4 Si at 2.35 Å and 8 Ni at 2.88 Å", "Si": "8 Ni at 2.28 to 2.68 Å and 1 Pt at 2.35 Å", "B": "2 B at 2.09 Å and 8 Ni at 2.14 Å"}, "shortest_distances_of_other_pairs_Å": {"Si–Si": 2.99}, "lowest_mixture_of_other_formulas": [{"formula": "Ni9Si4B2", "space_group": "I-42m", "share_of_atoms": 0.714, "formation_energy_eV_per_atom": -0.459, "structure_is_from": "the Materials Project"}, {"formula": "NiPtSi", "space_group": "P4/nmm", "share_of_atoms": 0.2, "formation_energy_eV_per_atom": -0.656, "structure_is_from": "OQMD"}, {"formula": "Ni8Si2B3", "space_group": "Pmmn", "share_of_atoms": 0.062, "formation_energy_eV_per_atom": -0.41, "structure_is_by_analogy": true}, {"formula": "B", "share_of_atoms": 0.024}], "energy_above_that_mixture_meV_per_atom": -11}, "notes_on_the_results": {"notes": ["The formation energy is relative to ferromagnetic fcc Ni, fcc Pt, diamond Si and α-rhombohedral B.", "No lower state came from starting with parallel spins."]}, "run_times": {"relaxation_and_ground_state": ["The learned potential PET-OMat, first guess at the structure, which DFT may not use (15 atoms): 9 s on 4 vCPUs (AMD EPYC).", "r²SCAN single point, 5 runs (15 atoms): from 13 s (192 k-points, light settings) to 31 s (648 k-points) on 4 vCPUs (AMD EPYC), summing to 1.8 min.", "r²SCAN relaxation (15 atoms, 320 k-points, 6 steps): 14 s on 16 vCPUs (AMD EPYC).", "r²SCAN single point with band energies (15 atoms, 320 k-points, bands at 145 k-points): 18 s on 16 vCPUs (AMD EPYC).", "r²SCAN single point with density of states (15 atoms, 192 k-points, 1,536-point k-mesh for the density of states): 17 s on 16 vCPUs (AMD EPYC).", "r²SCAN+SOC single point with density of states (15 atoms, 192 k-points, 1,536-point k-mesh for the density of states): 56 s on 16 vCPUs (AMD EPYC).", "Together these used 36 vCPU-minutes."]}}